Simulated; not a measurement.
{"formula": "Hg2TcF6", "space_group": "P-1", "property": "magnetic ground state among collinear orders", "method": {"name": "r²SCAN", "program": "dft", "known_error": "On insulators without a U in our tests, it told rightly whether a magnet has a net moment or is an antiferromagnet in 124 of 135, missed measured ordered moments by 0.4 μB on average, and gave an order to 9 of 22 that really have none. Its competing phases and elements may have used any of our builds. Put on one zero, their energies agreed within 0.13 meV per atom in nine of ten, but about one magnetic run in fifty ended in another state."}, "notes": ["The moments are spins alone, and a site's is that within a sphere whose radius is about 0.4 of its atom's shortest bond. That holds only a third to three quarters of a 4d or 5d ion's spin.", "A label such as F1 counts that element's sites, in the structure's order.", "The values with spin–orbit coupling rest on a further run, with no atom moved and the spins started along c. All the others leave it out."], "caution": "Some of these results are doubtful; see the notes after them.", "structure": {"cell": {"a": 4.99, "b": 5.192, "c": 5.89, "alpha": 101.87, "beta": 100.11, "gamma": 95.6}, "sites": [["Hg", "2i", 0.422, 0.383, 0.6503], ["Tc", "1a", 0, 0, 0], ["F", "2i", 0.0738, 0.668, 0.8231], ["F", "2i", 0.2038, 0.9402, 0.2921], ["F", "2i", 0.3295, 0.1945, 0.9391]], "relaxed_in": "r²SCAN", "starting_structure": "a calculated one from the Alexandria database"}, "values": {"magnetic_order": "antiferromagnetic", "kind_of_order_is_decided_in_this_method": null, "net_moment_μB_per_formula_unit": 0.0, "site_moments_μB": {"Tc": [1.7, -1.7], "F1": [0.08, -0.08], "F2": [0.07, -0.07], "F3": [0.04, -0.04]}, "with_spin_orbit": {"sizes_of_spin_moments_μB": {"Tc": 1.7}}, "without_it_on_the_same_k_points": {"sizes_of_spin_moments_μB": {"Tc": 1.7}}, "list_of_orders": [{"order": "spins opposed in all of the Tc–Tc pairs at 4.99 Å, none at 5.19 Å and all at 5.89 Å", "energy_meV_per_magnetic_atom": -1.1}, {"order": "spins opposed in none of the Tc–Tc pairs at 4.99 Å, none at 5.19 Å and all at 5.89 Å", "energy_meV_per_magnetic_atom": -0.8}, {"order": "spins opposed in all of the Tc–Tc pairs at 4.99 Å, none at 5.19 Å and none at 5.89 Å", "energy_meV_per_magnetic_atom": -0.8}, {"order": "the ground state's order (spins opposed in none of the Tc–Tc pairs at 4.99 Å, half at 5.19 Å and half at 5.89 Å)", "energy_meV_per_magnetic_atom": -0.6}, {"order": "parallel spins", "energy_meV_per_magnetic_atom": 0}]}, "ground_state": {"method": "r²SCAN", "program": "dft", "energy_above_hull_meV_per_atom": 0}, "notes_on_the_results": {"notes": ["By their coarse meshes of k-points, the list's energies can be several meV off.", "The crystal's relaxation began in space group C2/m with 9 atoms in the primitive cell, and didn't keep that symmetry.", "Spins are parallel out to 4.99 Å, and opposed in half of the Tc–Tc pairs at 5.19 Å and in half at 5.89 Å. The spins form (0 1 −1) layers 4.3 Å apart, two up and two down.", "No state is clearly lower than this one, of those found from 26 collinear starts. The list's distances and energies, per Tc, are from rougher runs with fewer k-points, on one structure close to the final one. With the two compared states relaxed and with the full k-points, this state lies 0.6 meV per Tc below parallel spins. With the full k-points, and relaxed, the order that promised the most (at −1.1 in the rougher runs) lies 0.5 meV per Tc below this state. The list leaves out further states, from −0.6 up.", "Parallel spins gain 716 meV per Tc by a distortion that changes the crystal's symmetry, to which an opposed order led, and the comparison allows for that.", "Without a U, the gap in r²SCAN of a compound with moments on an open d shell can be several times too narrow."]}}